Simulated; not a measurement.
{"property": "hyperfine couplings of a paramagnetic defect, as ESR and ENDOR would see them", "host": "4H-SiC", "formula": "SiC", "defect": "In on a site of Si", "symbol": "In_Si", "charge": 0, "spin_S": "1/2", "lies_on": "the hexagonal site of Si", "method": "Every coupling is calculated by DFT, and not measured, in the plane-wave PAW program VASP 6.6.1 (a patched build), with the tensors as in Szász, Hornos, Marsman and Gali (Phys. Rev. B 88, 075202). Each is under its method's name: the screened hybrid HSE06; DD-PBE0, an unscreened hybrid with a share of 1/ε∞ = 0.151 of exact exchange (with ε∞ from r²SCAN in our DFT code); the meta-GGA r²SCAN; or the GGA PBEsol. With less exact exchange a trapped carrier tends to spread further. The cell has 160 sites, on r²SCAN's lattice from our DFT code, with the Γ point alone, a cutoff of 400 eV and the PAW files C, In_d and Si_GW. The starting structure and the spin came from an earlier search over sites, shapes and spins, in r²SCAN and HSE06 in our DFT code. HSE06 relaxed it at that spin, aiming at forces under 0.05 eV/Å. Each method was then made self-consistent at that one structure and spin, from HSE06's orbitals. To show the one k-point's error, which is probably smaller in the hybrids, PBEsol was also run on a 2×2×2 Monkhorst–Pack mesh. The contact term includes VASP's perturbative term for the core's polarisation at C, which VASP finds with a GGA's potential in every method. It leaves out the frozen core's polarisation at In and Si. The calculation is scalar-relativistic, with no spin–orbit coupling, and so has no g shift and no orbital term. It has no vibrations either. Nuclear spins, moments and abundances are from EasySpin's table, after Stone (IAEA INDC(NDS)-0658 and 0650).", "lab_check": "For nuclei other than transition-metal guests' own, the method passed its check against 73 measured couplings of 45 centres: HSE06's median error in a coupling's size was 7%, with 65 within 30%. DD-PBE0's was 7%, r²SCAN's 10% and PBEsol's 19%. HSE06's median error in 16 measured quadrupole couplings' sizes was 8%, and 58 of 71 centres had the point group of their source's model. Signs weren't checked, and many of the measured values were read from abstracts or from others' tables. Another 8 measured centres have no finished calculation.", "known_error": "In tests in HSE06 on a few centres, the largest coupling of the atom with the most spin changed by up to 7% in a cell twice as large (5 centres, in SiC, AlN, Si₃N₄ and HfO₂), by up to 3% with a higher cutoff and finer grids (9 centres), and by under 1% when relaxed further (10). In the first two of those tests, weaker couplings changed by up to 11% and 6%. All of those were at the Γ point. For five more centres in smaller cells of InGaZnO₄, In₂O₃ and ZnO, three of them at a mean-value point, the higher cutoff and finer grids changed none by over 4%. In narrower gaps the spin reaches further, and the errors are larger: for Se⁺ in Si, in PBEsol, 512 sites on a mesh changed the nearest Si's coupling by about 20%, and a weaker one by over a factor of two. Each PAW file was tested on a few small radicals or free ions, against all-electron X2C in PySCF in the same functional, with the coupling's operator by our own code. Each isotope below has VASP's error in a for the worst test with s-like spin, and for the worst with pure p or d spin, whose a comes from polarisation alone, where there was such a test. Those errors are percentages of the all-electron HSE06 value, and a positive one lies on the side away from zero. With p or d spin, much of r²SCAN's and PBEsol's difference from HSE06 in a is this error in the core's treatment, so b and the atoms' spins compare the functionals more fairly. The field gradients weren't tested in that way. Quadrupole couplings of B, Zn, Ga, Ge and In may be somewhat off. Searching 47 defects again, with three times the random moves, found a state that was over 0.1 eV lower at 5 of their 154 stable charges (3%), all in oxides.", "definitions": "Couplings are for H = S·A·I, with the state's whole spin S, and include the sign of the isotope's magnetic moment. The isotropic part a is the contact term. The axial part b is half of the dipolar principal value of largest size, so an axial tensor has a + 2b along its axis and a − b across it. At g = 2, 28.0 MHz splits a line by 1 mT. Vzz is the electric field gradient's principal value of largest size, and η is |Vxx − Vyy|/|Vzz|. In the methods other than HSE06, b and Vzz are from the principal values whose axes lie nearest to HSE06's. An atom's spin is the net spin, in electrons, of all the space that is nearer to it than to any other atom, so a vacancy's is shared among its neighbours. The parts by angular momentum are those within its PAW sphere, which misses much of a diffuse orbital and can take in some of a neighbour's. Places are in Å from the defect's middle. They and the axes are in the Cartesian frame of the primitive cell below. A small v is a vacancy.", "structure_in_HSE06": {"in_words": "One In lies on a 4-fold site of Si, with 4 C at 2.10 to 2.18 Å.", "atoms_as_element_x_y_z_spin": ["In 0.00 0.00 0.00 0.04", "C -1.72 -0.97 -0.73 0.02", "C 0.01 0.03 2.11 0.01", "C 1.76 -0.96 -0.74 0.18", "C 0.03 2.05 -0.75 0.31"]}, "spin_on_all_atoms_by_element": {"HSE06": {"C": 0.93, "In": 0.04, "Si": 0.03}, "DD-PBE0": {"C": 0.91, "In": 0.04, "Si": 0.05}, "r²SCAN": {"C": 0.93, "In": 0.04, "Si": 0.03}, "PBEsol": {"C": 0.89, "In": 0.04, "Si": 0.08}, "PBEsol on the mesh": {"C": 0.87, "In": 0.04, "Si": 0.09}}, "isotopes": {"¹¹⁵In": {"I": "9/2", "γ/2π_MHz/T": 9.386, "Q_barn": 0.77, "natural_abundance_percent": 95.71, "tests_on_radicals": {"with s-like spin": {"all_electron_a_in_HSE06_MHz": 3007, "VASP's_error_percent": {"HSE06": -3, "r²SCAN": 0, "PBEsol": 1}}, "with pure p spin": {"all_electron_a_in_HSE06_MHz": -489, "VASP's_error_percent": {"HSE06": -3, "r²SCAN": 2, "PBEsol": -2}}, "VASP's_error_in_b_in_HSE06_percent": 0}}, "¹³C": {"I": "1/2", "γ/2π_MHz/T": 10.708, "natural_abundance_percent": 1.07, "tests_on_radicals": {"with s-like spin": {"all_electron_a_in_HSE06_MHz": 288, "VASP's_error_percent": {"HSE06": 1, "r²SCAN": 9, "PBEsol": 5}}, "with pure p spin": {"all_electron_a_in_HSE06_MHz": 83.2, "VASP's_error_percent": {"HSE06": 5, "r²SCAN": 40, "PBEsol": 19}}, "VASP's_error_in_b_in_HSE06_percent": 3}}, "²⁹Si": {"I": "1/2", "γ/2π_MHz/T": -8.465, "natural_abundance_percent": 4.6832, "tests_on_radicals": {"with s-like spin": {"all_electron_a_in_HSE06_MHz": -416, "VASP's_error_percent": {"HSE06": 1, "r²SCAN": -5, "PBEsol": 2}}, "with pure p spin": {"all_electron_a_in_HSE06_MHz": -145, "VASP's_error_percent": {"HSE06": 3, "r²SCAN": -15, "PBEsol": 8}}, "VASP's_error_in_b_in_HSE06_percent": -1}}}, "about_the_shells": "No symmetry was imposed on the runs. The approximate point group has those of the crystal's operations that keep the nearby atoms within 0.07 Å (0.2 Å in a flexible network, if its bonds match), and the main spins and their couplings within 15%, in HSE06 or on a mesh if one was run. Spins and tensors are averaged over it, since the supercell and its k-point often have less symmetry than the defect. Where they split like nuclei by more than that, the group found is too low. A shell is the nuclei of one element that lie about as far from the defect's middle and whose principal values match within about 5% of the largest, by symmetry or by chance. Its values are their mean, and its place, neighbours and axis are those of one of them. Only the defect's own atoms, those with the most spin and the most strongly coupled are given, and none that lies nearly as close to the defect's image in the next cell. The values are for one frozen structure, whose spin can be gathered on fewer atoms than ESR finds. A real centre that hops or tunnels between like distortions shows their average, and one on another of the host's sites may differ.", "shells": [{"nucleus": "¹¹⁵In", "count": 1, "role": "the defect's own", "place_Å": "0.00 0.00 0.00", "from_the_nearest_atom_with_the_most_spin_Å": 2.18, "neighbours": "4 C at 2.10 to 2.18 Å", "spin_on_each_atom": {"HSE06": 0.044, "DD-PBE0": 0.042, "r²SCAN": 0.038, "PBEsol": 0.036, "PBEsol on the mesh": 0.041}, "spin_in_its_sphere_in_HSE06": {"s": -0.009, "p": 0.056, "d": 0.018}, "isotropic_a_MHz": {"HSE06": -305, "DD-PBE0": -233, "r²SCAN": -214, "PBEsol": -93.8, "PBEsol on the mesh": -93.6}, "axial_b_MHz": {"HSE06": 68.8, "DD-PBE0": 61.4, "r²SCAN": 54.4, "PBEsol": 43.9, "PBEsol on the mesh": 35.2}, "principal_values_in_HSE06_MHz": [-375, -372, -167], "axis_of_b_in_HSE06": "-0.36 0.93 -0.10", "quadrupole_coupling_eQVzz/h_MHz": {"HSE06": 335, "DD-PBE0": 302, "r²SCAN": 275, "PBEsol": 225, "PBEsol on the mesh": 204}, "η_in_HSE06": 0.25}, {"nucleus": "¹³C", "count": 1, "role": "the one with the most spin in HSE06", "place_Å": "0.03 2.05 -0.75", "neighbours": "3 Si at 1.85 to 1.86 Å and 1 In at 2.18 Å", "spin_on_each_atom": {"HSE06": 0.312, "DD-PBE0": 0.27, "r²SCAN": 0.252, "PBEsol": 0.183, "PBEsol on the mesh": 0.176}, "spin_in_its_sphere_in_HSE06": {"s": 0.01, "p": 0.172}, "isotropic_a_MHz": {"HSE06": 28.1, "DD-PBE0": 22.6, "r²SCAN": 37.9, "PBEsol": 14.7, "PBEsol on the mesh": 13.8}, "core's_part_of_a_in_HSE06_MHz": -35.4, "axial_b_MHz": {"HSE06": 30.4, "DD-PBE0": 26.5, "r²SCAN": 25.2, "PBEsol": 17.6, "PBEsol on the mesh": 16.4}, "principal_values_in_HSE06_MHz": [88.9, -2.41, -2.2], "axis_of_b_in_HSE06": "-0.18 0.96 -0.21"}, {"nucleus": "¹³C", "count": 1, "place_Å": "1.76 -0.96 -0.74", "from_the_nearest_atom_with_the_most_spin_Å": 3.47, "neighbours": "3 Si at 1.84 to 1.86 Å and 1 In at 2.13 Å", "spin_on_each_atom": {"HSE06": 0.178, "DD-PBE0": 0.165, "r²SCAN": 0.153, "PBEsol": 0.123, "PBEsol on the mesh": 0.109}, "spin_in_its_sphere_in_HSE06": {"s": 0.005, "p": 0.101}, "isotropic_a_MHz": {"HSE06": 14.6, "DD-PBE0": 12.2, "r²SCAN": 21.4, "PBEsol": 8.42, "PBEsol on the mesh": 7.38}, "core's_part_of_a_in_HSE06_MHz": -21.0, "axial_b_MHz": {"HSE06": 18.1, "DD-PBE0": 16.8, "r²SCAN": 15.8, "PBEsol": 12.3, "PBEsol on the mesh": 9.93}, "principal_values_in_HSE06_MHz": [50.7, -3.63, -3.35], "axis_of_b_in_HSE06": "-0.64 0.76 0.12"}, {"nucleus": "¹³C", "count": 1, "place_Å": "-1.53 4.49 -0.66", "from_the_nearest_atom_with_the_most_spin_Å": 2.89, "neighbours": "4 Si at 1.89 to 1.90 Å", "spin_on_each_atom": {"HSE06": 0.101, "DD-PBE0": 0.096, "r²SCAN": 0.092, "PBEsol": 0.08, "PBEsol on the mesh": 0.063}, "spin_in_its_sphere_in_HSE06": {"s": 0.004, "p": 0.063}, "isotropic_a_MHz": {"HSE06": 11.1, "DD-PBE0": 9.11, "r²SCAN": 16.9, "PBEsol": 6.33, "PBEsol on the mesh": 7.09}, "core's_part_of_a_in_HSE06_MHz": -13.1, "axial_b_MHz": {"HSE06": 11.5, "DD-PBE0": 10.9, "r²SCAN": 10.5, "PBEsol": 8.75, "PBEsol on the mesh": 6.53}, "principal_values_in_HSE06_MHz": [34.0, -0.45, -0.32], "axis_of_b_in_HSE06": "-0.37 0.93 -0.09"}, {"nucleus": "²⁹Si", "count": 1, "place_Å": "-1.55 2.70 -0.01", "from_the_nearest_atom_with_the_most_spin_Å": 1.86, "neighbours": "4 C at 1.86 to 1.90 Å", "spin_on_each_atom": {"HSE06": 0.009, "DD-PBE0": 0.01, "r²SCAN": 0.007, "PBEsol": 0.011, "PBEsol on the mesh": 0.01}, "spin_in_its_sphere_in_HSE06": {"s": -0.003, "p": 0.001, "d": 0.011}, "isotropic_a_MHz": {"HSE06": 28.0, "DD-PBE0": 22.8, "r²SCAN": 20.9, "PBEsol": 11.9, "PBEsol on the mesh": 8.6}, "axial_b_MHz": {"HSE06": -2.57, "DD-PBE0": -2.41, "r²SCAN": -2.14, "PBEsol": -1.88, "PBEsol on the mesh": -1.21}, "principal_values_in_HSE06_MHz": [31.1, 30.0, 22.8], "axis_of_b_in_HSE06": "-0.56 0.82 0.11"}, {"nucleus": "¹³C", "count": 1, "place_Å": "3.11 -3.55 -0.65", "from_the_nearest_atom_with_the_most_spin_Å": 6.39, "neighbours": "4 Si at 1.88 to 1.89 Å", "spin_on_each_atom": {"HSE06": 0.078, "DD-PBE0": 0.077, "r²SCAN": 0.074, "PBEsol": 0.066, "PBEsol on the mesh": 0.051}, "spin_in_its_sphere_in_HSE06": {"s": 0.003, "p": 0.049}, "isotropic_a_MHz": {"HSE06": 7.97, "DD-PBE0": 6.76, "r²SCAN": 13.3, "PBEsol": 4.96, "PBEsol on the mesh": 5.97}, "core's_part_of_a_in_HSE06_MHz": -10.3, "axial_b_MHz": {"HSE06": 8.99, "DD-PBE0": 8.81, "r²SCAN": 8.54, "PBEsol": 7.37, "PBEsol on the mesh": 5.24}, "principal_values_in_HSE06_MHz": [26.0, -1.07, -0.98], "axis_of_b_in_HSE06": "-0.56 0.83 0.05"}, {"nucleus": "²⁹Si", "count": 1, "caution": "Some of these results are doubtful; see the notes after them.", "place_Å": "1.57 -2.66 -0.02", "from_the_nearest_atom_with_the_most_spin_Å": 5.01, "neighbours": "4 C at 1.86 to 1.89 Å", "spin_on_each_atom": {"HSE06": 0.011, "DD-PBE0": 0.012, "r²SCAN": 0.009, "PBEsol": 0.012, "PBEsol on the mesh": 0.011}, "spin_in_its_sphere_in_HSE06": {"s": -0.002, "p": 0.004, "d": 0.008}, "isotropic_a_MHz": {"HSE06": 19.5, "DD-PBE0": 16.6, "r²SCAN": 14.7, "PBEsol": 8.91, "PBEsol on the mesh": 3.73}, "axial_b_MHz": {"HSE06": -2.83, "DD-PBE0": -2.7, "r²SCAN": -2.39, "PBEsol": -2.13, "PBEsol on the mesh": -1.34}, "principal_values_in_HSE06_MHz": [22.7, 22.0, 13.8], "axis_of_b_in_HSE06": "-0.33 0.93 -0.15", "notes_on_the_results": {"caution": ["Between the one k-point and the mesh, PBEsol differs by over a third in this shell's largest hyperfine coupling, so every method is rough there."]}}, {"nucleus": "²⁹Si", "count": 1, "place_Å": "1.58 2.73 -0.01", "from_the_nearest_atom_with_the_most_spin_Å": 1.85, "neighbours": "4 C at 1.85 to 1.89 Å", "spin_on_each_atom": {"HSE06": 0.001, "DD-PBE0": 0.002, "r²SCAN": 0.0, "PBEsol": 0.004, "PBEsol on the mesh": 0.005}, "spin_in_its_sphere_in_HSE06": {"s": -0.002, "p": -0.005, "d": 0.007}, "isotropic_a_MHz": {"HSE06": 19.6, "DD-PBE0": 16.3, "r²SCAN": 16.3, "PBEsol": 9.63, "PBEsol on the mesh": 9.27}, "axial_b_MHz": {"HSE06": 0.24, "DD-PBE0": 0.22, "r²SCAN": 0.31, "PBEsol": 0.23, "PBEsol on the mesh": 0.28}, "principal_values_in_HSE06_MHz": [20.0, 19.4, 19.3], "axis_of_b_in_HSE06": "0.75 -0.38 0.55"}], "agreement_between_methods": {"about": "Each is against HSE06. The overlap is 1 − Σ|s − s′|/Σ(|s| + |s′|) over all atoms, and is 1 where their spins are the same. The counts and the mean are over the shells above that have a principal value of 5 MHz or more in HSE06, and the mean is of the changes' sizes, in the principal value whose axis lies nearest to that of HSE06's largest.", "DD-PBE0": {"overlap_of_the_atoms'_spins": 0.94, "shells_with_the_same_sign_of_a": "8 of 8", "same_strongest_shell": true, "mean_change_in_the_largest_principal_value_percent": 14}, "r²SCAN": {"overlap_of_the_atoms'_spins": 0.89, "shells_with_the_same_sign_of_a": "8 of 8", "same_strongest_shell": true, "mean_change_in_the_largest_principal_value_percent": 16}, "PBEsol": {"overlap_of_the_atoms'_spins": 0.77, "shells_with_the_same_sign_of_a": "8 of 8", "same_strongest_shell": true, "mean_change_in_the_largest_principal_value_percent": 44}}, "host_crystal": {"space_group": "P6_3mc", "primitive_cell_Å": ["3.0779 0.0000 0.0000", "-1.5390 2.6655 0.0000", "0.0000 0.0000 10.0772"], "supercell_matrix": [[0, 4, 0], [2, -1, -1], [-5, -2, 0]], "nearest_image_Å": 12.3}, "run_times": ["a rough start in PBEsol or PBEsol+U, an HSE06 relaxation, and the couplings in HSE06 and then in the three other methods, and in PBEsol on a mesh, in VASP (160 atoms): 4,468 s on 16 vCPUs (AMD EPYC)."]}